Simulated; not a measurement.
{"step": "CH3C(CH2)NCCH3* → CH3C(CH)NCCH3* + H*", "face": "CoSi₂(111)", "about": "Part of a network of reactions for the thermal atomic layer deposition of CoSi2 on itself. The slab was cut from the crystal at rev-vdW-DF2's lattice (a = 5.349 Å), and is 10.7 Å thick, with its lowest 50% of atoms held and Si outermost. In rev-vdW-DF2 it had the lowest surface energy of 18 endings of 9 low-index faces that aren't polar, each in its smallest cell, at chemical potentials midway between those of the film's equilibria with its two neighbouring solids. In rev-vdW-DF2's tests of this slab with Cl, CO and an adatom, a finer k-mesh than the energies' moved an energy of adsorption by up to 0.02 eV (1.6%), a wider cell (where the site was the same) by 0.01 eV (1.2%), and more held layers by 0.09 eV (7.5%), where the percentages are of those energies' mean size.", "method": "Plane-wave PAW DFT in our DFT code. rev-vdW-DF2 made the structures and vibrations, from starts that learned potentials proposed, and r²SCAN+rVV10, optB88-vdW and RPBE are single points on those structures. optB88-vdW is close kin to rev-vdW-DF2, so their agreement shows little, and RPBE has no dispersion, so it binds large fragments too weakly. A star marks what is adsorbed. Each fragment is alone in its cell on a clean face, where a film that grows is crowded and rough. Energies are electronic, with no zero-point energy unless they say so. The slab is Co36Si72, with its lowest 54 atoms held, in a cell of 1.12 nm² by 27.5 Å, with a dipole correction. Its k-mesh is 2×2 shifted for structures and 3×3 shifted for energies, which are extrapolated from a Gaussian smearing of 0.2 eV. Each energy had a search for lower electronic states. rev-vdW-DF2's also tested for a magnet, and the other methods have spin only where it found one. Wavenumbers are with the slab held still, so by the reduced mass the stretch of a bond to one of its atoms is too low, by up to about half where that atom is much the lighter. Reactants and products are each at their lowest found, and apart, from runs that aren't among those timed here. Atoms count as bonded within 1.22 times the sum of their covalent radii plus 0.1 Å, and hollows of different stacking aren't told apart.", "search": "The learned potential PET-MAD began 18 scans and 40 guesses with the bonds half made, and refined the lowest, which it also tried at 24 other places. Another learned potential climbed from 32 copies of the lowest tops. DFT tried 2 of the lowest paths, and a lower one may exist. Moves between sites and conformers are taken to be faster than the step. One calculator jumped between all these structures, which is the likely cause of any warning on its trajectory's energy.", "known_errors": ["Against 15 barriers of small molecules on Ru, Rh, Ir and NiAl, derived from measurements (three are those of functionals that match molecular beams, one of them RPBE), the mean absolute error was 0.41 eV (46% of the mean size) in rev-vdW-DF2, 0.50 (55%) in r²SCAN+rVV10, 0.35 (39%) in optB88-vdW and 0.16 (18%) in RPBE. On average rev-vdW-DF2 put the 7 from the gas 0.56 eV (77%) too low, the 5 splittings on the surface 0.29 eV (31%) too low and the 3 recombinations 0.28 eV (22%) too high. In rev-vdW-DF2, 29 differences between them of over 0.2 eV (0.87 on average) were 58% off, and 86% had the right sign. So rev-vdW-DF2 missed our pass mark (0.2 eV and 25%, with differences under 50% off and 85% right in sign). RPBE met it. Trends between faces are barely tested. No measured case had a halogen, a precursor or a large ligand, or was on Mo or a silicide.", "A random 162 steps were searched again on PET-MAD alone, about three times as hard and from another seed. In rev-vdW-DF2 its top was over 0.1 eV lower (about 14% of a typical barrier) in 24, and that much higher in 11. Only 10 of the lower ones were converged saddles that lead to the products, and those were at most 0.5 eV lower.", "As a test of the program alone, VASP made r²SCAN+rVV10 single points on the same structures for 1099 steps of smaller fragments without spin. Its barriers differed from our DFT code's by a mean 0.004 eV (0.6% of their mean size), and by at most 0.03."], "outcome": "The top is a saddle that was converged on DFT's forces, with a negative curvature along its mode. DFT relaxations from its two sides gave the structures before and after it. Those could stop at 0.05 eV/Å, so either may be a shelf and no true minimum.", "top_above_the_reactants_eV": {"rev-vdW-DF2": 0.36, "r²SCAN+rVV10": 0.29, "optB88-vdW": 0.51, "RPBE": 0.77, "range": "0.48 eV, 99% of their mean size (0.22 eV without RPBE)"}, "reaction_energy_eV": {"rev-vdW-DF2": -0.22, "r²SCAN+rVV10": -0.32, "optB88-vdW": -0.1, "RPBE": 0.15, "range": "0.47 eV, 238% of their mean size (0.22 eV without RPBE)", "signs": "differ, but only by RPBE's"}, "rates": {"about": "By transition-state theory, at kT/h over the highest in free energy of the top and the two sides, with no tunnelling, diffusion or count of equivalent paths. Where two fragments meet, a constant is per site, and is to be multiplied by both coverages. The adsorbate's atoms vibrate harmonically on a rigid slab, with imaginary modes and those under 50 cm⁻¹ raised to that, which understates the entropy of what is loosely bound.", "°C": [200, 300, 400], "forward": {"rev-vdW-DF2_zero_point_change_to_the_top_eV": -0.15, "rev-vdW-DF2_prefactor_over_the_top_at_300_°C_per_s": "1.8e+11", "log10_rate_constant_per_s": {"rev-vdW-DF2": [9.1, 9.5, 9.7], "r²SCAN+rVV10": [9.8, 10.0, 10.2], "optB88-vdW": [7.4, 8.1, 8.6], "RPBE": [4.7, 5.8, 6.6], "range": [5.1, 4.2, 3.6], "range_without_RPBE": [2.4, 1.9, 1.6]}}, "backward": {"rev-vdW-DF2_zero_point_change_to_the_top_eV": -0.03, "rev-vdW-DF2_prefactor_over_the_top_at_300_°C_per_s": "1.1e+13", "log10_rate_constant_per_s": {"rev-vdW-DF2": [7.1, 8.2, 9.0], "r²SCAN+rVV10": [6.7, 7.9, 8.7], "optB88-vdW": [6.8, 8.0, 8.8], "RPBE": [6.7, 7.9, 8.7], "range": [0.4, 0.3, 0.3], "range_without_RPBE": [0.4, 0.3, 0.3]}}}, "in_rev-vdW-DF2": {"apart": {"CH3C(CH2)NCCH3*": "N to 1 Si; C to 1 Co", "CH3C(CH)NCCH3*": "C to 1 Co and 1 Si (×2); N to 1 Si", "H*": "H to 1 Co and 1 Si"}, "along_the_path": {"before": {"eV_against_the_top_on_the_structures_mesh": -0.27, "parting_C1–H3_Å": 1.17, "bonded": "C to 1 Co and 1 Si (×2); H to 1 Co; N to 1 Si"}, "top": {"eV_against_the_top_on_the_structures_mesh": 0.0, "parting_C1–H3_Å": 1.67, "bonded": "C to 1 Co and 1 Si (×2); H to 1 Co; N to 1 Si"}, "after": {"eV_against_the_top_on_the_structures_mesh": -0.03, "parting_C1–H3_Å": 2.01, "bonded": "C to 1 Co and 1 Si (×2); H to 1 Co and 1 Si; N to 1 Si"}}, "at_the_top": {"bonds_to_the_slab_Å": {"C1–Si(s)": [1.93], "C1–Co(s)": [2.08], "H3–Co(s)": [1.54], "N9–Si(s)": [1.86], "C10–Si(s)": [1.93], "C10–Co(s)": [2.04]}, "own_bonds_Å": {"C1–C4": 1.44, "C4–C5": 1.5, "C4–N9": 1.33, "N9–C10": 1.48, "C10–C11": 1.51}, "bader_charge_e": -1.94, "bader_charges_e": {"C1": -0.7, "C4": 0.54, "C5": 0.02, "N9": -1.39, "C10": -0.47, "C11": 0.03}, "work_function_eV": {"clean": 5.15, "with_it": 4.18}, "d_band_centre_of_the_bonded_atoms_when_clean_eV": -1.26, "largest_move_of_a_slab_atom_Å": 0.24, "wavenumbers_cm-1": "619i 113 124 150 164 229 269 274 293 337 388 406 449 498 555 630 670 810 871 946 971 994 1010 1064 1099 1126 1292 1337 1349 1403 1411 1415 1431 1439 1731 2899 2933 2949 2989 2991 2995 3050", "structure_Å": "C1 0.00 0.00 1.38; H2 -0.32 -0.84 2.02; H3 -1.56 0.39 0.92; C4 0.65 1.11 2.03; C5 1.61 0.88 3.15; H6 1.65 -0.18 3.43; H7 1.33 1.48 4.03; H8 2.62 1.19 2.84; N9 0.51 2.31 1.48; C10 1.59 3.29 1.26; C11 1.87 4.21 2.42; H12 0.97 4.79 2.69; H13 2.20 3.66 3.31; H14 2.67 4.93 2.16; Co(s) -0.88 0.42 -0.46; Si(s) 1.16 -0.67 -0.01; Si(s) -0.68 2.64 0.08; Co(s) 1.13 3.86 -0.65; Si(s) 3.01 2.62 0.13"}}, "run_times": ["a search for a fragment's poses with the learned potential PET-MAD (122 atoms): 1,060 s on 16 vCPUs (Intel Xeon).", "a search for a step's saddles with the learned potential PET-MAD (122 atoms): 1,259 s on 16 vCPUs (AMD EPYC).", "rev-vdW-DF2 search for a saddle and its ends in our DFT code, with the learned potential PET-MAD choosing the steps (122 atoms): 428 s on 16 vCPUs (AMD EPYC).", "rev-vdW-DF2 relaxation of a slab in our DFT code (108 atoms): 32 s on 16 vCPUs (AMD EPYC).", "rev-vdW-DF2 single point on a slab in our DFT code, with a search for lower electronic states, 3 runs (108 to 122 atoms): 19 to 480 s each on 16 vCPUs (AMD EPYC).", "r²SCAN+rVV10 single point on a slab in our DFT code, with a search for lower electronic states, 2 runs (108 to 122 atoms): 115 to 191 s each on 16 vCPUs (AMD EPYC, Intel Xeon).", "optB88-vdW single point on a slab in our DFT code, with a search for lower electronic states, 2 runs (108 to 122 atoms): 45 to 85 s each on 16 vCPUs (AMD EPYC).", "RPBE single point on a slab in our DFT code, with a search for lower electronic states, 2 runs (108 to 122 atoms): 34 to 41 s each on 16 vCPUs (AMD EPYC).", "searches for saddles and their ends with a learned potential, and not DFT (122 atoms): 12 s on one shared H100.", "rev-vdW-DF2 force constants of an adsorbate by finite differences in our DFT code, 3 runs (122 atoms): 533 to 1,091 s each on 16 vCPUs (AMD EPYC, Intel Xeon)."]}